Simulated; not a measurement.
{"formula": "Pd5AuSi", "space_group": "P4/mmm", "property": "relaxed structure and formation energy", "method": {"name": "r²SCAN", "program": "dft", "known_error": "On alloys and other crystals with few anions or none in our tests, it missed measured formation enthalpies by 0.05 eV per atom and volumes by 1.5% on average. Its competing phases and elements may have used one too. Put on one zero, their energies agreed within 0.13 meV per atom in nine of ten, but about one magnetic run in fifty ended in another state."}, "notes": ["A learned potential took the relaxation's first steps, and DFT finished it. No distortion of lower symmetry was looked for, except any that an order of spins or orbitals brings, so the crystal may be unstable against one.", "The values with spin–orbit coupling rest on a further run, with no atom moved. All the others leave it out.", "The hull is built from a list of measured and predicted phases of these elements, in the same method. Most of those were relaxed by a learned potential and then loosely by DFT, which in a few left the potential's cell as it was.", "In our tests the cohesive energies of 22 transition metals missed by 0.4 eV per atom on average, and a compound carries its elements' errors in proportion.", "The states at the Fermi level are averaged over about 0.1 eV.", "A label such as Pd1 counts that element's sites, in the structure's order.", "The formation energy is relative to fcc Pd (ferromagnetic in r²SCAN, unlike the real metal; the moments lower it by about 10 meV per atom), fcc Au and diamond Si.", "Our list of phases has no other structure of this formula, so none was compared."], "values": {"formation_energy_eV_per_atom": -0.384, "energy_above_hull_meV_per_atom": 0, "cohesive_energy_eV_per_atom": 4.47, "band_gap_eV": 0.0, "states_at_fermi_level_per_eV_per_atom": 0.34, "unenhanced_sommerfeld_coefficient_mJ_per_K2_per_mol_of_atoms": 0.8, "density_g_per_cm3": 11.65, "volume_Å3_per_atom": 15.42, "magnetic_order": "none", "formation_energy_with_spin_orbit_eV_per_atom": -0.385, "band_gap_with_spin_orbit_eV": 0.0, "states_at_fermi_level_with_spin_orbit_per_eV_per_atom": 0.35, "dimensions_of_bonding": 3, "is_polar": false, "nearest_neighbours_Å": {"Pd–Si": 2.42, "Pd–Au": 2.79}, "neighbours": {"Pd1": "4 Au at 2.79 Å and 8 Pd at 2.86 Å [cuboctahedron]", "Pd2": "2 Si at 2.42 Å (109° apart), 7 Pd (4 at 2.79, 1 at 2.81 and 2 at 2.86 Å) and 2 Au at 2.86 Å", "Au": "12 Pd (4 at 2.79 and 8 at 2.86 Å) [cuboctahedron]", "Si": "8 Pd at 2.42 Å [cube]"}, "shortest_distances_of_other_pairs_Å": {"Au–Au": 3.94, "Si–Si": 3.94}, "lowest_mixture_of_other_formulas": [{"formula": "Pd9Si2", "space_group": "Pnma", "share_of_atoms": 0.524, "formation_energy_eV_per_atom": -0.451, "structure_is_from": "the Materials Project"}, {"formula": "PdAu", "space_group": "I4_1/amd", "share_of_atoms": 0.286, "formation_energy_eV_per_atom": -0.111, "structure_is_from": "our own calculations"}, {"formula": "Pd3Si", "space_group": "Pnma", "share_of_atoms": 0.191, "formation_energy_eV_per_atom": -0.608, "structure_is_from": "the Materials Project"}], "energy_above_that_mixture_meV_per_atom": 0}, "structure": {"cell": {"a": 3.941, "c": 6.947}, "sites": [["Pd", "1a", 0, 0, 0], ["Pd", "4i", 0, 0.5, 0.2975], ["Au", "1c", 0.5, 0.5, 0], ["Si", "1b", 0, 0, 0.5]], "relaxed_in": "r²SCAN", "before_relaxation": {"source": "a guess, made by putting other elements into another crystal's structure, and relaxing or resizing it with learned potentials", "space_group": "P4/mmm", "cell": {"a": 3.948, "c": 6.927}, "sites": [["Pd", "1a", 0, 0, 0], ["Pd", "4i", 0, 0.5, 0.2977], ["Au", "1c", 0.5, 0.5, 0], ["Si", "1b", 0, 0, 0.5]]}}, "notes_on_the_results": {"notes": ["The relaxed crystal is itself among the listed phases, one built by analogy with a form of Pd₅SiBi.", "No lower state came from starting with parallel or opposed spins."]}, "run_times": {"relaxation_and_ground_state": ["The learned potential PET-MAD, first guess at the structure, which DFT may not use (7 atoms): 13 s on 4 vCPUs (AMD EPYC).", "r²SCAN single point, 12 runs: from 5 s (7 atoms, 300 k-points, light settings) to 18 s (14 atoms, 196 k-points, spin-polarised, light settings) on 4 vCPUs (AMD EPYC), summing to 2.0 min.", "r²SCAN single point (14 atoms, 192 k-points, spin-polarised, light settings): 11 s on 16 vCPUs (AMD EPYC).", "r²SCAN relaxation (7 atoms, 384 k-points, 4 steps): 12 s on 4 vCPUs (AMD EPYC).", "r²SCAN relaxation (7 atoms, 810 k-points, 4 steps): 7 s on 16 vCPUs (AMD EPYC).", "r²SCAN single point with band energies (7 atoms, 392 k-points, bands at 205 k-points): 10 s on 4 vCPUs (AMD EPYC).", "r²SCAN single point with density of states (7 atoms, 216 k-points, 1,728-point k-mesh for the density of states): 9 s on 4 vCPUs (AMD EPYC).", "r²SCAN+SOC single point with density of states (7 atoms, 216 k-points, 1,728-point k-mesh for the density of states): 16 s on 16 vCPUs (AMD EPYC).", "Together these used 20 vCPU-minutes."]}}